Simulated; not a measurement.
{"formula": "C15H14BrNO", "space_group": "C2", "property": "orbital make-up of the electronic states", "method": {"name": "r²SCAN+rVV10, with Löwdin's projections of the states", "program": "our DFT code", "known_error": "In our tests on 61 crystals, our DFT code and VASP agreed within 0.05 eV on a centre and 1 point on a share nine times in ten, but another choice of orbitals often changes a share by 10 to 60% of itself, and typically moves a centre by 0.1 eV, or by 0.3 for an early metal's d and 0.7 for a metal's p."}, "notes": ["Our DFT code projects the states on free atoms' orbitals, made orthogonal by Löwdin's method, and our own script averages over energy, so counts and shares are approximate.", "A shell's centre is the mean energy of the middle 80% of its filled states, over all its element's atoms, and its marks are the means around their 10% and 90% points. Its count includes its share of the bonds, so a formally empty shell has one too.", "Energies are from the valence-band top, and states are counted down to −12 eV. A shell may have gaps between its marks, so its centre is a mean and needn't be a level. Weight in a distant band can pull a mark far out, and the centre too.", "The shares of the highest filled and the lowest empty state are means over any states that are degenerate with them. Those within 0.3 eV can differ, since a flatter band nearby can outweigh that state.", "The rest of the states lies in shells that aren't named, such as most elements' outer s, or in no orbital, as between the atoms.", "These states are calculated without spin–orbit coupling, which would split Br 4p.", "The remaining notes are on the crystal's structure and ground state.", "In a crystal of molecules, the gap in r²SCAN+rVV10 was typically 35 to 45% narrower than by G₀W₀ in our tests."], "caution": "Some of these results are doubtful; see the notes after them.", "values": {"filled_shells": {"C 2p": {"electrons_per_atom": 2.8, "centre_eV": -4.79, "lower_mark_eV": -9.4, "upper_mark_eV": -1.0}, "H 1s": {"electrons_per_atom": 0.7, "centre_eV": -5.67, "lower_mark_eV": -10.1, "upper_mark_eV": -2.7}, "O 2p": {"electrons_per_atom": 4.7, "centre_eV": -4.63, "lower_mark_eV": -9.0, "upper_mark_eV": -0.8}, "N 2p": {"electrons_per_atom": 3.6, "centre_eV": -3.82, "lower_mark_eV": -9.1, "upper_mark_eV": -0.9}, "Br 4p": {"electrons_per_atom": 5.0, "centre_eV": -2.47, "lower_mark_eV": -5.4, "upper_mark_eV": -1.0}}, "shares_within_0.3_eV_of_the_valence_band_top_percent": {"C 2p": 58, "O 2p": 18, "Br 4p": 17, "N 2p": 6, "the rest": 1}, "shares_within_0.3_eV_of_the_conduction_band_bottom_percent": {"C 2p": 72, "N 2p": 21, "O 2p": 2, "H 1s": 1, "the rest": 4}, "shares_of_the_highest_filled_state_percent": {"C 2p": 57, "O 2p": 19, "Br 4p": 17, "N 2p": 6, "the rest": 1}, "shares_of_the_lowest_empty_state_percent": {"C 2p": 69, "N 2p": 21, "O 2p": 3, "H 1s": 1, "the rest": 5}}, "structure": {"cell": {"a": 20.922, "b": 5.643, "c": 14.128, "beta": 130.39}, "sites": [["C", "4c", 0.0517, 0, 0.2272], ["C", "4c", 0.0977, 0.8669, 0.4335], ["C", "4c", 0.0981, 0.8303, 0.3364], ["C", "4c", 0.0964, 0.9744, 0.9285], ["C", "4c", 0.1012, 0.0705, 0.187], ["C", "4c", 0.1351, 0.7036, 0.5301], ["C", "4c", 0.1375, 0.6285, 0.3381], ["C", "4c", 0.1745, 0.5036, 0.5314], ["C", "4c", 0.1688, 0.6348, 0.0748], ["C", "4c", 0.1727, 0.8567, 0.0316], ["C", "4c", 0.1761, 0.4676, 0.4355], ["C", "4c", 0.177, 0.3557, 0.8074], ["C", "4c", 0.1802, 0.1375, 0.7644], ["C", "4c", 0.2431, 0.5279, 0.1769], ["C", "4c", 0.2507, 0.9644, 0.0912], ["H", "4c", 0.0356, 0.1594, 0.2525], ["H", "4c", 0.0506, 0.6407, 0.9519], ["H", "4c", 0.0669, 0.0234, 0.4324], ["H", "4c", 0.067, 0.2024, 0.1131], ["H", "4c", 0.1022, 0.1451, 0.8978], ["H", "4c", 0.132, 0.7291, 0.603], ["H", "4c", 0.1117, 0.9164, 0.1521], ["H", "4c", 0.1374, 0.5957, 0.2622], ["H", "4c", 0.1227, 0.0549, 0.6849], ["H", "4c", 0.1621, 0.1435, 0.2652], ["H", "4c", 0.2036, 0.3758, 0.6063], ["H", "4c", 0.2075, 0.3128, 0.4374], ["H", "4c", 0.2394, 0.3594, 0.2098], ["H", "4c", 0.2533, 0.1338, 0.0576], ["O", "4c", 0.0956, 0.5285, 0.0214], ["N", "4c", 0.0248, 0.8807, 0.8769], ["Br", "4c", 0.0715, 0.5076, 0.7231]], "relaxed_in": "r²SCAN+rVV10", "starting_structure": "a measured one from the Crystallography Open Database"}, "ground_state": {"method": "r²SCAN+rVV10", "program": "our DFT code", "energy_above_hull_meV_per_atom": 219, "magnetic_order": "none"}, "notes_on_the_results": {"notes": ["What a shell has below the lowest energy that is counted, as in the 2s bands of N, O and F, is left out, so its count can be short. That limit may run through a band here, so the marks and centres of H 1s may depend on it.", "The remaining notes are on the crystal's structure and ground state.", "Its volume ends 8% smaller than in the measured structure from which it began. The calculation leaves out thermal and zero-point expansion."]}, "run_times": {"this_property": ["Our DFT code, r²SCAN+rVV10 single point with density of states (64 atoms, 5×5×5 k-mesh, 11×11×11 k-mesh for the density of states): 11 min on 16 vCPUs (Intel Xeon)."]}}